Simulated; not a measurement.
{"material": "amorphous As₂₈Te₆₅Se₇", "nominal_atomic_percent": {"As": 28.0, "Se": 7.0, "Te": 65.0}, "how_its_cells_were_made": "A learned potential (a NEP) cooled 6 melts of about 100 atoms (starting temperature 1200 K) at 0.7 K/ps, under 0.3 GPa, and another, PET-MAD, annealed them. VASP, in r²SCAN+rVV10 without spin, then relaxed each glass's atoms and volume at 0 K. The melts were cooled under a load, which was chosen to bring six trial glasses near their measured densities. So fast a quench leaves more disorder than a real glass has, and the composition may really crystallise or unmix.", "cell": "Number 2 of 6. One cell's values scatter about the glass's.", "atoms_in_the_cell": {"As": 28, "Se": 7, "Te": 65}, "structure": {"method": "A learned potential's quench, last relaxed in r²SCAN+rVV10 by our DFT code.", "cubic_cell_side_angstrom": 14.965, "positions_angstrom": {"As": [[4.83, 8.03, 14.65], [14.72, 1.64, 6.54], [12.73, 2.89, 11.01], [6.48, 3.91, 13.88], [2.22, 5.54, 2.99], [0.81, 12.74, 9.09], [3.85, 5.26, 1.13], [13.66, 0.6, 10.85], [13.76, 6.11, 1.84], [7.49, 14.81, 9.22], [6.65, 11.43, 14.05], [1.88, 13.17, 3.53], [10.08, 6.49, 9.97], [5.53, 3.59, 6.6], [9.9, 4.92, 1.0], [10.79, 10.0, 9.25], [12.09, 11.95, 0.46], [12.53, 0.44, 6.8], [9.14, 11.72, 9.98], [14.96, 1.0, 12.92], [13.24, 10.7, 6.33], [2.43, 0.83, 12.19], [11.29, 14.05, 3.61], [2.03, 14.21, 5.77], [8.01, 3.97, 6.78], [14.09, 13.24, 1.15], [6.67, 6.93, 10.99], [1.75, 11.98, 6.89]], "Se": [[9.06, 8.31, 8.8], [5.77, 6.7, 1.47], [14.26, 3.58, 7.86], [2.64, 7.12, 0.06], [4.9, 1.88, 8.18], [0.67, 4.73, 1.27], [13.31, 13.99, 4.96]], "Te": [[12.94, 9.44, 0.11], [13.75, 5.3, 4.48], [11.42, 9.75, 11.85], [13.23, 12.3, 8.48], [11.37, 5.17, 8.12], [4.85, 5.7, 8.05], [4.03, 9.26, 8.92], [10.79, 5.37, 4.22], [6.83, 10.08, 11.86], [5.14, 2.78, 2.92], [4.18, 0.74, 1.17], [8.17, 7.74, 13.0], [12.4, 4.34, 0.4], [4.56, 12.74, 3.52], [8.92, 13.07, 7.75], [9.33, 2.51, 2.02], [5.77, 13.8, 13.11], [4.38, 3.41, 10.31], [11.01, 13.13, 11.14], [1.59, 0.42, 2.11], [8.03, 4.81, 10.21], [4.16, 10.48, 1.1], [0.78, 8.59, 8.29], [8.05, 13.44, 1.6], [2.5, 9.43, 4.41], [8.49, 1.49, 6.23], [13.09, 8.31, 7.45], [12.55, 7.22, 11.57], [5.52, 13.34, 10.37], [4.27, 11.74, 7.6], [4.86, 5.72, 12.45], [12.2, 0.15, 1.36], [9.1, 12.35, 14.24], [7.52, 7.72, 5.17], [2.83, 3.34, 4.28], [8.11, 10.75, 2.64], [0.69, 4.03, 12.46], [10.66, 10.85, 6.07], [0.21, 9.28, 2.87], [4.65, 14.59, 5.73], [10.54, 8.21, 0.78], [11.75, 1.55, 13.03], [10.7, 2.69, 9.28], [2.77, 13.52, 13.49], [2.78, 2.8, 13.98], [13.96, 2.61, 3.92], [11.61, 11.49, 3.02], [1.17, 5.9, 10.35], [0.56, 10.21, 11.28], [4.79, 7.35, 5.7], [1.65, 7.22, 5.99], [7.49, 1.34, 0.34], [10.78, 8.03, 3.58], [6.32, 2.12, 11.96], [3.38, 10.03, 11.5], [1.81, 4.41, 7.93], [1.46, 10.58, 0.71], [6.94, 11.3, 4.97], [11.17, 2.08, 5.21], [0.88, 0.41, 9.07], [9.22, 0.34, 11.2], [0.16, 7.77, 12.64], [14.71, 13.35, 13.56], [9.0, 4.68, 13.39], [7.74, 5.11, 4.32]]}}, "density": {"method": "The volume that VASP's r²SCAN+rVV10 gave after the learned potential's quench.", "known_error": "It was about 4% under the measured density in 32 chalcogenide glasses and films.", "g_per_cm3": 5.42}, "thermal_conductivity": {"method": "Calculated by the harmonic theory of Allen and Feldman, in r²SCAN+rVV10 without spin, by our plane-wave PAW DFT code. That relaxed the cell's atoms again at its volume, to 0.003 eV/Å, and found its force constants by perturbation theory, at 300 eV and Γ. They were interpolated to 4×4×4 wavevectors. The long-ranged forces of the Born charges are left out in this cell, where the filled and empty levels at that k-point, which may be a defect's, lie within 0.5 eV, and the levels there are smeared by 0.05 eV. A mode's diffusivity sums its couplings to the others by the heat flux, and we gave that sum's delta function a Gaussian's standard deviation of 0.28 meV, which is four spacings of the lower half of the modes. The modes have Bose–Einstein statistics, and the structure is frozen at every temperature. Anharmonicity, the long free paths of sound waves, any electrons' heat and a film's interfaces are left out.", "known_error": "It usually reads low, and it failed its check on changes. For about 35 chalcogenide glasses and films at room temperature, it gave a median of about 0.75 of the measured value, and 0.6 to 1.15 for eight in ten. Most bulk selenides read about 0.7, as did Ge₂Sb₂Te₅, the best-measured film, while one laboratory's films and two Te-rich glasses mostly read high. It followed the changes among bulk Ge–Ga–Se glasses, but among like tellurides it did worse than assuming none. Other temperatures are unchecked, and many such glasses soften or crystallise below 600 K.", "cautions": ["Some of these results are doubtful; see the notes after them."], "at_300_k_w_per_m_k": 0.136, "along_x_y_and_z_at_300_k_w_per_m_k": [0.135, 0.136, 0.136], "by_temperature_w_per_m_k": {"100 K": 0.128, "150 K": 0.133, "200 K": 0.135, "250 K": 0.135, "300 K": 0.136, "400 K": 0.136, "500 K": 0.136, "600 K": 0.137}, "notes_on_the_results": {"cautions": ["In this cell, some interpolated modes away from Γ are imaginary, and are left out."]}}, "run_times": ["r²SCAN+rVV10 relaxation, perturbation theory and Allen–Feldman sums in our DFT code (100 atoms): 2,800 s on 16 vCPUs (AMD EPYC)."]}